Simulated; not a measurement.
{"formula": "AgMgHg2F8", "space_group": "P-1", "property": "effective masses", "method": {"name": "r²SCAN without spin–orbit coupling or phonons, as the bare bands' conductivity masses, averaged over each edge's carriers at 300 K", "program": "The DFT code and BoltzTraP2 26.3.1"}, "notes": ["A carrier's mass is the harmonic mean over directions.", "The distance to the next band is the least at one k-point, among the states within 0.1 eV of the edge.", "Spin–orbit coupling on its heavy atoms can change the masses markedly.", "The moments are held in their order, which a real crystal may have lost at 300 K. Another order, even of nearly the same energy, can halve or double a heavy mass.", "Values are capped at 50 mₑ. A heavier mass is only rough, and the interpolation's noise can make it far too light.", "The remaining notes are on the crystal's structure and ground state.", "r²SCAN can choose the wrong magnetic order, or give one to a crystal that really has none."], "caution": "Some of these results are doubtful; see the notes after them.", "structure": {"cell": {"a": 4.387, "b": 5.245, "c": 7.161, "alpha": 86.29, "beta": 90.42, "gamma": 87.23}, "sites": [["Ag", "1a", 0, 0, 0], ["Mg", "1b", 0, 0, 0.5], ["Hg", "2i", 0.4293, 0.5227, 0.736], ["F", "2i", 0.0996, 0.2801, 0.3006], ["F", "2i", 0.1399, 0.1602, 0.7387], ["F", "2i", 0.3655, 0.7738, 0.4709], ["F", "2i", 0.3765, 0.7398, 0.0088]], "relaxed_in": "r²SCAN", "starting_structure": "a calculated one from the Alexandria database"}, "values": {"electron_mass_mₑ": "over 50", "electron_masses_by_direction_mₑ": {"at 23° from [1−10]": 21, "at 10° from [01−1]": "over 50", "at 14° from [111]": "over 50"}, "electron_density_of_states_mass_mₑ": 24, "effective_density_of_conduction_states_at_300_K_per_cm3": 2.9e+21, "distance_to_the_next_conduction_band_of_its_spin_eV": 0.88, "hole_mass_mₑ": 18, "hole_masses_by_direction_mₑ": {"at 11° from [01−1]": 9.2, "at 13° from the normal to the bc plane": 19, "at 19° from [011]": "over 50"}, "hole_density_of_states_mass_mₑ": 14, "effective_density_of_valence_states_at_300_K_per_cm3": 1.4e+21, "distance_to_the_next_valence_band_of_its_spin_eV": 0.43}, "ground_state": {"method": "r²SCAN", "program": "dft", "energy_above_hull_meV_per_atom": 57, "magnetic_order": "antiferromagnetic"}, "notes_on_the_results": {"notes": ["Electrons: 21.3 mₑ at 23° from [1−10], 200 at 10° from [01−1] and 1500 at 14° from [111], with a harmonic mean of 57. Their density-of-states mass, with all bands and valleys, is 23.9 mₑ. At the edge's own wavevector, the next band of its spin lies 1.87 eV higher. Among the states within 0.1 eV of the edge, that vertical distance falls to about 0.88 eV.", "Holes: 9.19 mₑ at 11° from [01−1], 18.6 at 13° from the normal to the bc plane and 140 at 19° from [011], with a harmonic mean of 17.7. Their density-of-states mass, with all bands and valleys, is 14.3 mₑ. At the edge's own wavevector, the next band of its spin lies 0.59 eV lower. Among the states within 0.1 eV of the edge, that vertical distance falls to about 0.43 eV.", "The gap of these bands, 1.27 eV, is well under HSE06's, 2.94, so their edges may be other states than the real ones, or have other shapes.", "The magnetic cell is twice as large as the crystal's primitive cell. That folds the bands, so the next band can be the same one, brought from another wavevector.", "The remaining notes are on the crystal's structure and ground state.", "Without a U, the gap in r²SCAN of a compound with moments on an open d shell can be several times too narrow."], "on_the_method": {"known_error": "We have no test on magnets or on bands as narrow as its electrons' and holes', whose masses depend strongly on the functional, and whose real carriers often hop as small polarons."}}, "run_times": {"this_property": ["r²SCAN single point with band energies, 5 runs (24 atoms, 120 k-points, spin-polarised): from 20 s (bands at 2 k-points) to 3.4 min (bands at 225 k-points) on 16 vCPUs (Intel Xeon), summing to 8.7 min.", "BoltzTraP2, band interpolation and Boltzmann transport (24 atoms, 6 bands, 267 irreducible k-points): 5 s on 4 vCPUs (AMD EPYC).", "Together these used 2.3 vCPU-hours."]}}